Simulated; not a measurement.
{"formula": "CaPuO4", "space_group": "R-3m", "property": "relaxed structure and formation energy", "method": {"name": "r²SCAN+U (U = 1 eV on Pu)", "program": "dft", "known_error": "On 18 oxides and halides of Np and Pu in our tests, each left out of the fit of its elements' energies, it missed measured formation enthalpies by 0.04 eV per atom on average, but, partly against estimated enthalpies, it put some halides 0.05 to 0.27 too low."}, "notes": ["A learned potential took the relaxation's first steps, and DFT finished it. No distortion of lower symmetry was looked for, except any that an order of spins or orbitals brings, so the crystal may be unstable against one.", "The values with spin–orbit coupling rest on a further run, with no atom moved and the spins started along c. All the others leave it out.", "The hull is built from a list of measured and predicted phases of these elements, in the same method. Most of those were relaxed by a learned potential and then loosely by DFT, which in a few left the potential's cell as it was.", "The energies of the metals with a U, and of O₂, F₂ and Cl₂, each have a shift that is fitted to measured formation enthalpies.", "The density takes Pu's mass number as 244.", "A label such as O1 counts that element's sites, in the structure's order.", "The formation energy is relative to fcc Ca, Pu's fitted energy and O₂'s fitted energy.", "The moments on plutonium are the spins alone, without the orbital moment, which opposes the spin and is usually as large or larger. The real moments on plutonium, and their order, may be quite different, or they may vanish.", "Plutonium has no stable isotope, so this crystal is radioactive.", "Its gap is called direct or indirect in the zone of the magnetic cell, which is twice as large as the crystal's primitive cell and folds its bands.", "The formation energy isn't corrected for spin–orbit coupling.", "In our tests on NpO₂ and PuO₂, the gap in r²SCAN+U was 0.9 to 1.4 eV too narrow (against the measured gaps in McCleskey et al., J. Appl. Phys. 113, 013515, 2013).", "With spin–orbit coupling a gap in r²SCAN+U is usually too narrow, so it needn't be nearer the real one than the gap without.", "r²SCAN+U can choose the wrong magnetic order, or give one to a crystal that really has none."], "caution": "Some of these results are doubtful; see the notes after them.", "structure": {"cell": {"a": 3.901, "c": 17.224}, "sites": [["Ca", "3a", 0, 0, 0], ["Pu", "3b", 0, 0, 0.5], ["O", "6c", 0, 0, 0.1385], ["O", "6c", 0, 0, 0.3875]], "relaxed_in": "r²SCAN+U (U = 1 eV on Pu)", "before_relaxation": {"source": "a calculated one, made by putting other elements into a structure from the Materials Project or the Crystallography Open Database and relaxing it with the learned potential PET-OMat", "space_group": "R-3m", "cell": {"a": 3.912, "c": 17.486}, "sites": [["Ca", "3a", 0, 0, 0], ["Pu", "3b", 0, 0, 0.5], ["O", "6c", 0, 0, 0.1386], ["O", "6c", 0, 0, 0.3879]]}}, "values": {"formation_energy_eV_per_atom": -2.954, "energy_above_hull_meV_per_atom": 34, "band_gap_eV": 0.82, "gap_is_direct": true, "least_direct_gap_eV": 0.82, "density_g_per_cm3": 7.64, "volume_Å3_per_atom": 12.61, "magnetic_order": "antiferromagnetic", "kind_of_order_is_decided_in_this_method": false, "net_moment_μB_per_formula_unit": 0.0, "band_gap_with_spin_orbit_eV": 0.67, "dimensions_of_bonding": 3, "is_polar": false, "nearest_neighbours_Å": {"Pu–O": 1.94, "Ca–O": 2.39}, "neighbours": {"Ca": "8 O (2 at 2.39 and 6 at 2.44 Å) [CaO₈ cube]", "Pu": "8 O (2 at 1.94 and 6 at 2.30 Å, the nearest two 180° apart)", "O1": "3 Pu at 2.30 Å and 1 Ca at 2.39 Å", "O2": "1 Pu at 1.94 Å and 3 Ca at 2.44 Å"}, "shortest_distances_of_other_pairs_Å": {"Ca–Pu": 3.65, "Ca–Ca": 3.9, "Pu–Pu": 3.9}, "lowest_mixture_of_other_formulas": [{"formula": "Ca2Pu2O7", "space_group": "P-1", "share_of_atoms": 0.917, "formation_energy_eV_per_atom": -3.259, "structure_is_by_analogy": true}, {"formula": "O2", "share_of_atoms": 0.083}], "energy_above_that_mixture_meV_per_atom": 34}, "notes_on_the_results": {"notes": ["Through its 8 O, Ca shares edges with 6 Ca and 6 Pu. Through its 8 O, Pu shares edges with 6 Ca and 6 Pu.", "Another structure of this formula, one from Alexandria in space group P2_1/c, lies 1 meV per atom below the crystal, which counts as a tie, and its volume is about 16% larger.", "The relaxed crystal is itself among the listed phases, one built by analogy with a form of CaUO₄.", "The magnetic order is undecided, since the lowest states are too close to rank with confidence.", "The gap depends on the order: in r²SCAN+U and on the same k-points, another state, with a net moment of 2.0 μB per formula unit, has a gap that is 0.22 eV narrower.", "An order of the f orbitals strains the crystal by up to 2.5% and shifts atoms by up to 0.03 Å, which is averaged out in the structure that is given. Before that averaging, Pu has 8 O (2 at 1.94, 4 at 2.27 and 2 at 2.37 Å).", "Occupations of the f shells' natural orbitals, out of 1 for each spin, with U = 1 eV on Pu: Pu, majority 0.98 × 2, 0.57, 0.39, 0.30, 0.23, 0.16 and minority 0.38, 0.22, 0.19, 0.18, 0.11, 0.06, 0.04. These 5f orbitals are found without spin–orbit coupling, which would mix them, so the real states are combinations of them.", "The electrons with a U may settle in several states, and this is the lowest that a search found in this cell. The orbitals with a U have less symmetry than the starting structure, and the atoms were free to follow. An order of f orbitals can distort a crystal far more here than it really does."]}, "run_times": {"relaxation_and_ground_state": ["r²SCAN+U single point, 19 runs: from 9 s (12 atoms, 36 k-points, spin-polarised, light settings) to 84 s (6 atoms, 196 k-points, spin-polarised) on 4 vCPUs, summing to 7.0 min.", "r²SCAN+U single point, 5 runs (spin-polarised, light settings): from 15 s to 23 s (both of those: 24 atoms, 64 k-points) on 16 vCPUs, summing to 94 s.", "r²SCAN+U search for the lowest filling of the orbitals, 3 runs (spin-polarised, light settings): from 9 s (12 atoms, 15 k-points) to 54 s (6 atoms, 32 k-points) on 4 vCPUs (AMD EPYC), summing to 87 s.", "r²SCAN+U relaxation (6 atoms, 256 k-points, spin-polarised, 7 steps): 89 s on 4 vCPUs (AMD EPYC).", "r²SCAN+U relaxation, 5 runs (spin-polarised): from 27 s (6 atoms, 500 k-points, 2 steps) to 92 s (6 atoms, 256 k-points, 13 steps) on 16 vCPUs, summing to 4.2 min.", "r²SCAN+U single point with band energies, 2 runs (12 atoms, 288 k-points, spin-polarised): 18 s (bands at 5 k-points) and 37 s (bands at 233 k-points) on 16 vCPUs (AMD EPYC).", "r²SCAN+U single point with band energies (12 atoms, 80 k-points, bands at 10 k-points, spin-polarised): 20 s on 4 vCPUs (AMD EPYC).", "r²SCAN+U+SOC single point with band energies, 2 runs (12 atoms, 80 k-points): 59 s (bands at 10 k-points) and 3.6 min (with a search for the band edges over many further k-points) on 16 vCPUs (AMD EPYC).", "Together these used 3.7 vCPU-hours."]}}